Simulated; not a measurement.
{"formula": "MgSiO3", "space_group": "C2/c", "property": "point defect", "of": {"defect": "O vacancy", "site": ["O", "8f", 0.1222, 0.2521, 0.1579]}, "method": {"name": "DD-RSH-CAM supercell at one k-point, with the atoms held where r²SCAN left them after a search in PBEsol, and corrected for its size", "program": "VASP 6.6.1, with our DFT code for the band gap and the permittivities, and pydefect 0.10.1 for the correction", "known_error": "Seven anion vacancies' levels were 0.2 eV from measured ones on average."}, "notes": ["Only the nearest neighbours are listed, so longer bonds may be left out.", "In our tests on nine oxides of Zn, Cd or main-group metals, DD-RSH-CAM's gap was always wider than the measured one, by 0.7 eV on average. So this gap may be too wide, and levels may lie nearer one edge or both than is given.", "The remaining notes are on the crystal's structure and ground state.", "The gap in r²SCAN is typically 20 to 30% too narrow, by our tests."], "caution": "Some of these results are doubtful; see the notes after them.", "structure": {"cell": {"a": 10.064, "b": 8.719, "c": 5.309, "beta": 112.5}, "sites": [["Mg", "4e", 0, 0.0976, 0.25], ["Mg", "4e", 0, 0.7378, 0.25], ["Si", "8f", 0.2081, 0.4097, 0.2039], ["O", "8f", 0.1183, 0.0931, 0.6647], ["O", "8f", 0.1222, 0.2521, 0.1579], ["O", "8f", 0.1513, 0.4709, 0.8827]], "relaxed_in": "r²SCAN", "starting_structure": "a calculated one from the Materials Project"}, "values": {"host_band_gap_eV": 9.08, "stable_charges": [2, 0], "further_charges_may_be_stable": true, "transition_levels": [{"charges": "+2/0", "above_valence_band_eV": 5.36, "below_conduction_band_eV": 3.72}]}, "ground_state": {"method": "r²SCAN", "program": "our DFT code", "energy_above_hull_meV_per_atom": 7, "magnetic_order": "none"}, "notes_on_the_results": {"notes": ["Charges from +2 to 0 were calculated, in a supercell of 80 atoms whose images lie 10.1 Å apart. There, at one mean-value k-point, away from Γ, VASP relaxed eight defect structures with PBEsol, and then, with r²SCAN, the best at each charge that the defect held. A relaxation stops, often at its first step in the second functional, once it is predicted to gain under 4 meV more in the first or 8 meV in the second, and that gain is counted. One that runs out of steps may have up to 50 meV left. The size correction (after Kumagai and Oba) uses a static permittivity of 6.0 to 7.0 by axis. Of three sites it is on the one that is lowest at a charge of +2, by 0.32 and 2.07 eV in PBEsol. Its other charges were started only there, and on another site its levels may differ.", "VASP then ran DD-RSH-CAM on three of the defect's structures and on the perfect cell, with the atoms held. Those are the states that were stable in r²SCAN or might become so, and the hybrid hasn't tested any other charge. The valence-band top is the perfect cell's highest level, moved by r²SCAN's step from its k-point to the true top, and the gap of 9.1 eV is DD-RSH-CAM's by our DFT code. DD-RSH-CAM's share of exact exchange falls from 100% at short range to 37% at long range, which is the inverse of the crystal's electronic permittivity, and is half way between at 0.3 Å.", "As the Fermi level rises through the gap, the defect's charge goes from +2 to 0. (+2/0) lies 5.36 eV above the valence-band top and 3.72 eV below the conduction-band bottom. It takes more than one electron at once (negative U), and there the charge +1 lies 0.65 eV higher. No negative state was found to be stable in the gap.", "Counting from the valence-band top, the study from r²SCAN's energies, in HSE06's gap of 6.6 eV, has (+2/0) at 3.44 eV. That puts (+2/0) 3.14 eV below HSE06's conduction-band bottom.", "At a charge of +2, one Si atom nearby moves 1.0 Å away from the site, and then has 4 O at 1.59 to 1.71 Å. At a charge of 0, its nearest Si (at first 1.59 Å away) moves about 0.25 Å inwards.", "At a charge of 0, DD-RSH-CAM leaves a force of 1.2 eV/Å, net of any in the perfect cell, on an atom, so that state might gain up to some tenths of an eV by relaxing.", "No run was made at a negative charge, since the search stops where PBEsol shows no level of the defect's own for more electrons, so such a state isn't ruled out.", "The remaining notes are on the crystal's structure and ground state.", "The crystal lies 7 meV per atom above another structure of this formula, a measured one (COD 1548551) in space group P2_1/c."]}, "run_times": {"this_property": ["Our DFT code, r²SCAN DFPT permittivity and Born charges with their ground state (20 atoms, 45 k-points, further k-points of its own for the field's response): 19 s on 4 vCPUs (AMD EPYC 9R45).", "Our DFT code, RPA@r²SCAN dielectric matrix at one q-point with its ground state (20 atoms, 3 k-points, 898 empty bands, 150 eV screening cutoff): 15 s on 16 vCPUs (AMD EPYC).", "Our DFT code, DD-RSH-CAM single point (20 atoms, 30 k-points): 56 s on 16 vCPUs (AMD EPYC).", "Our DFT code, DD-RSH-CAM's screened stand-in single point with band energies (20 atoms, 30 k-points, bands at 1 k-point): 64 s on 16 vCPUs (AMD EPYC).", "Our DFT code, r²SCAN single point (20 atoms, 45 k-points): 10 s on 4 vCPUs (AMD EPYC 7R43).", "Our DFT code, HSE06 single point with band energies (20 atoms, 30 k-points, bands at 1 k-point): 41 s on 16 vCPUs (AMD EPYC).", "Our DFT code, r²SCAN single point with band energies (20 atoms, 100 k-points, bands at 4 k-points): 12 s on 4 vCPUs (AMD EPYC).", "Our DFT code, r²SCAN DFPT Γ-point phonons, permittivity and Born charges with their ground state (20 atoms, 45 k-points, further k-points of its own for the field's response): 2.0 min on 4 vCPUs (Intel Xeon Platinum 8488C).", "pydefect, finite-size charge corrections, 10 runs: 2 to 4 s each on 4 vCPUs, summing to 22 s.", "Its runs, timed or not, include those on the perfect crystal, and the semilocal search for the defect's structures."]}}